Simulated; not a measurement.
{"formula": "BaIn2Al2", "space_group": "P4/nmm", "property": "optical response and colour of a metal", "method": {"name": "r²SCAN", "program": "dft", "known_error": "In our tests on 21 metals, its reflectance near 633 nm missed the measured one by 4 percentage points in the median, but by 19 to 28 in copper, TiN and AuAl₂, and in an earlier test by 38 in VN."}, "notes": ["The spectrum is that of independent particles, without local fields or spin–orbit coupling. The free electrons' damping isn't calculated, but taken as 0.1 eV. The transitions between bands are smeared by 0.1 eV, and their lifetimes, which would smooth peaks and dips, are left out.", "A reflectance is a flat surface's at normal incidence, and the colour is that of its mirror reflection in daylight. They and ε are means over polarisations. The film is free-standing and has that mean ε, and the sunlight is AM1.5G. The sphere is far smaller than the wavelength, and a value for a range is a mean over photon energy.", "The lowest plasmon is taken as the first energy at which ε₁ rises through zero with an ε₂ under 2, or under 5 if that zero is sharp. The strongest peak of energy loss can lie far higher. Over 8 eV ε₁ often grazes zero, so the plasmon can be many eV wide, and another zero could have counted. Its energy hasn't been tested against measurement."], "caution": "The crystal's structure or ground state is in some doubt; see the notes after the results.", "values": {"unscreened_plasma_energy_of_free_electrons_eV": 3.89, "least_unscreened_plasma_energy_over_polarisations_eV": 1.87, "polarisation_of_plasmon_and_onset": "across c", "lowest_plasmon_eV": 11.16, "interband_onset_eV": null, "reflectance_percent": {"450 nm": 65, "550 nm": 61, "633 nm": 59, "650 nm": 59}, "permittivity_at_633_nm": {"ε1": 2.2, "ε2": 30}, "interband_ε2": {"0.5 eV": 29, "0.75 eV": 27, "1 eV": 20, "1.25 eV": 23, "1.5 eV": 25, "2 eV": 30, "3 eV": 16, "5 eV": 4.1}, "colour_CIELAB": {"L*": 82, "a*": -1, "b*": -3, "C*": 3}, "sunlight_absorbed_by_an_opaque_piece_percent": 39, "daylight_through_a_10_nm_film_percent": 14, "width_of_hyperbolic_range_eV": 0.0, "absorption_of_a_small_sphere_in_water_um2_per_um3": {"400 to 700 nm": 11, "700 to 1350 nm": 4.6}, "mean_interband_ε2_from_800_to_2500_nm": 24}, "structure": {"origin_choice": 2, "cell": {"a": 4.79, "c": 11.624}, "sites": [["Ba", "2c", 0.25, 0.25, 0.2515], ["In", "2a", 0.75, 0.25, 0], ["In", "2c", 0.25, 0.25, 0.631], ["Al", "2b", 0.75, 0.25, 0.5], ["Al", "2c", 0.25, 0.25, 0.8671]], "relaxed_in": "r²SCAN", "starting_structure": "a calculated one from the Alexandria database"}, "ground_state": {"method": "r²SCAN", "program": "dft", "energy_above_hull_meV_per_atom": 18, "magnetic_order": "none"}, "notes_on_the_results": {"notes": ["The free electrons' plasma energy is 3.89 eV (4.6 across c and 1.9 along c). The plasmon is given for light polarised across c, where the crystal conducts best. That polarisation's ε₁ first rises through zero at 1.28 eV, but with an ε₂ of 22 that is too damped to count as a plasmon. The lowest zero that is sharp, or has little loss, is the plasmon at 11.16 eV.", "Up to 8 eV, the mean ε₂ of the transitions between bands has a local peak of 31 at 1.8 eV. For light polarised across c, the ε₂ of the transitions between bands is already over 1 at 0.3 eV, the lowest energy that is looked at, so no onset is given. A clear window, in which it stays under 1 just above the plasmon, is looked for only where the plasmon lies under 5 eV.", "The absorption of a small sphere of it in water has no strong, clear peak between 0.5 and 5 eV, but rises to 112 μm² per μm³ by 5 eV. The sphere's plasmon needs ε₁ near −3.5 and a small ε₂.", "From 0.43 eV to 1.28 eV, ε₁ is negative for one polarisation and positive for another, and that is the widest of several such stretches. But to count as hyperbolic it has to be larger in size than ε₂ in both, and no such range is 0.05 eV wide. Within that stretch it comes nearest at 0.65 eV, where ε is −41 + 43i across c and 17 + 18i along c.", "The remaining notes are on the crystal's structure and ground state.", "Another structure of this formula, one from OQMD in space group I4/mmm, lies 11 meV per atom below the crystal."]}, "run_times": {"this_property": ["r²SCAN single point with independent-particle optics (10 atoms, 256 k-points, 128-point k-mesh for the optics, 127 bands, k·p interpolation between the k-points): 2.3 min on 4 vCPUs (Intel Xeon)."]}}